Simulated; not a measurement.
{"formula": "NiPdO", "space_group": "P4/mmm", "property": "band gap", "method": {"name": "HSE06, without phonons or spin–orbit coupling", "program": "dft", "known_error": "In our tests HSE06 left no gap in two magnets that are measured to have one of about 1 eV or more."}, "notes": ["The calculation keeps the crystal's symmetry, so it could miss a gap that needs orbitals or charges to order, or atoms to pair.", "The remaining notes are on the crystal's structure and ground state.", "Without a U, r²SCAN can turn an insulating oxide or halide with moments into a metal.", "r²SCAN can give a metal moments that are too large, or that the real one lacks, and can choose the wrong order."], "caution": "The crystal's structure or ground state is in some doubt; see the notes after the results.", "structure": {"cell": {"a": 2.841, "c": 4.298}, "sites": [["Ni", "1a", 0, 0, 0], ["Pd", "1d", 0.5, 0.5, 0.5], ["O", "1c", 0.5, 0.5, 0]], "relaxed_in": "r²SCAN", "starting_structure": "a calculated one from the Alexandria database"}, "values": {"band_gap_eV": 0.0}, "ground_state": {"method": "r²SCAN", "program": "dft", "energy_above_hull_meV_per_atom": 341, "band_gap_eV": 0.0, "magnetic_order": "antiferromagnetic"}, "notes_on_the_results": {"notes": ["The remaining notes are on the crystal's structure and ground state.", "The crystal's relaxation began in space group Cmcm with 12 atoms in the primitive cell, and ended within 0.03 Å of the higher symmetry of space group P4/mmm.", "Started from a learned potential's guess instead, DFT relaxes the crystal into another form, with space group Cmcm and 11.93 Å³ per atom, which is 23 meV per atom lower, and which the energy above the hull doesn't count.", "In its magnetic order, a distortion strains the crystal by up to 0.2%, which is averaged out in the structure that is given."]}, "run_times": {"this_property": ["HSE06 single point with band energies, 2 runs (6 atoms, 256 k-points, bands at 9 k-points, spin-polarised): 43 to 49 s each on 16 vCPUs (AMD EPYC).", "PBEsol+U single point, 4 runs (6 atoms, 32 k-points, spin-polarised): 5 to 10 s each on 4 vCPUs (AMD EPYC), summing to 31 s.", "PBEsol+U search for the lowest filling of the orbitals (6 atoms, 32 k-points, spin-polarised, light settings): 57 s on 4 vCPUs (AMD EPYC).", "Together these used 30 vCPU-minutes."]}}